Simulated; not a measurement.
{"series": "on bare Ge(100), with buckled dimers (p(2×2)): WF₆ loses one F after another, the first as it arrives from the gas", "what_changes": "the number of ligands already lost", "about": "These values are gathered from the members' own records, and the series may have further members that aren't given here. A pair of members is compared in the methods that have both. The methods disagree on it if two put it in opposite orders, each by more than any stated margin, and it's otherwise too close to tell if one is within that margin. Signs are counted likewise. A percentage is null where the mean size is within the margin. Agreement between methods doesn't show that they're right.", "quantities": [{"quantity": "the largest rise on the whole way from the reactants to the products, any desorption included, in eV", "methods_and_checks": [{"for": ["0"], "about": "Plane-wave PAW DFT on slabs in the DFT code, with no zero-point terms. A learned potential proposed the structures, r²SCAN+rVV10 converged them, and any other method is a single point on those. This sort of step missed our check against measurements. Against 2 measured activation energies of water's and methanol's sticking on Si(001), with zero-point terms added, r²SCAN+rVV10 was off by 0.45 eV on average (123% of their mean size), and too low in each. On the same structures the error was 0.27 eV (74%) in HSE06-D3(BJ), 0.33 eV (92%) in rev-vdW-DF2, 0.15 eV (40%) in RPBE. An apparent activation energy of sticking is only a rough measure of the saddle's energy from the gas. No precursor was checked. RPBE has no dispersion term, so can put a state that dispersion binds, as it does a large adsorbed molecule, far too high. The methods' agreement is therefore also counted without it."}, {"for": ["1"], "about": "Plane-wave PAW DFT on slabs in the DFT code, with no zero-point terms. A learned potential proposed the structures, r²SCAN+rVV10 converged them, and any other method is a single point on those. This sort of step hasn't been checked against measurements. Where 17 of our saddles' energies from the gas were set against experiments, mostly for small molecules on silicon and metals, r²SCAN+rVV10 was off by 0.38 eV on average (70% of their mean size), and too low in 16. On the same structures the error was 0.30 eV (55%) in rev-vdW-DF2, 0.28 eV (51%) in RPBE. RPBE has no dispersion term, so can put a state that dispersion binds, as it does a large adsorbed molecule, far too high. The methods' agreement is therefore also counted without it."}], "members": [{"member": "0", "note": "Its own record lists a doubt. One of its bonds parts where no saddle was located, so its value may be too low.", "r²SCAN+rVV10": 0.32, "HSE06-D3(BJ)": 0.18, "rev-vdW-DF2": 0.18, "RPBE": 0.77}, {"member": "1", "r²SCAN+rVV10": 0.6, "HSE06-D3(BJ)": 0.81, "rev-vdW-DF2": 0.53, "RPBE": 0.66}], "agreement": {"margin": 0.03, "all methods but RPBE": {"on_each_member's_sign": {"agree": 2, "disagree": 0}, "on_each_pair's_order": {"agree": 1, "disagree": 0}}, "all methods": {"on_each_member's_sign": {"agree": 2, "disagree": 0}, "on_each_pair's_order": {"agree": 0, "disagree": 1}}, "HSE06-D3(BJ) against r²SCAN+rVV10": {"on_each_member's_sign": {"agree": 2, "disagree": 0}, "on_each_pair's_order": {"agree": 1, "disagree": 0}, "mean_difference": 0.035, "mean_absolute_difference_as_percent_of_the_mean_size": 38.0, "mean_absolute_difference_in_changes_between_members_as_percent_of_their_mean_size": 125.0}, "rev-vdW-DF2 against r²SCAN+rVV10": {"on_each_member's_sign": {"agree": 2, "disagree": 0}, "on_each_pair's_order": {"agree": 1, "disagree": 0}, "mean_difference": -0.105, "mean_absolute_difference_as_percent_of_the_mean_size": 22.8, "mean_absolute_difference_in_changes_between_members_as_percent_of_their_mean_size": 25.0}, "RPBE against r²SCAN+rVV10": {"on_each_member's_sign": {"agree": 2, "disagree": 0}, "on_each_pair's_order": {"agree": 0, "disagree": 1}, "mean_difference": 0.255, "mean_absolute_difference_as_percent_of_the_mean_size": 55.4, "mean_absolute_difference_in_changes_between_members_as_percent_of_their_mean_size": 139.3}}}, {"quantity": "the reaction energy, in eV", "methods_and_checks": [{"for": ["0"], "about": "Plane-wave PAW DFT on slabs in the DFT code, with no zero-point terms. A learned potential proposed the structures, r²SCAN+rVV10 converged them, and any other method is a single point on those. This sort of step missed our check against measurements. Against 2 measured activation energies of water's and methanol's sticking on Si(001), with zero-point terms added, r²SCAN+rVV10 was off by 0.45 eV on average (123% of their mean size), and too low in each. On the same structures the error was 0.27 eV (74%) in HSE06-D3(BJ), 0.33 eV (92%) in rev-vdW-DF2, 0.15 eV (40%) in RPBE. An apparent activation energy of sticking is only a rough measure of the saddle's energy from the gas. No precursor was checked. RPBE has no dispersion term, so can put a state that dispersion binds, as it does a large adsorbed molecule, far too high. The methods' agreement is therefore also counted without it."}, {"for": ["1"], "about": "Plane-wave PAW DFT on slabs in the DFT code, with no zero-point terms. A learned potential proposed the structures, r²SCAN+rVV10 converged them, and any other method is a single point on those. This sort of step hasn't been checked against measurements. Where 17 of our saddles' energies from the gas were set against experiments, mostly for small molecules on silicon and metals, r²SCAN+rVV10 was off by 0.38 eV on average (70% of their mean size), and too low in 16. On the same structures the error was 0.30 eV (55%) in rev-vdW-DF2, 0.28 eV (51%) in RPBE. RPBE has no dispersion term, so can put a state that dispersion binds, as it does a large adsorbed molecule, far too high. The methods' agreement is therefore also counted without it."}], "members": [{"member": "0", "note": "Its own record lists a doubt.", "r²SCAN+rVV10": -0.79, "HSE06-D3(BJ)": -0.97, "rev-vdW-DF2": -0.48, "RPBE": 0.16}, {"member": "1", "note": "In rev-vdW-DF2 and RPBE another of its products lies lower.", "r²SCAN+rVV10": 0.12, "HSE06-D3(BJ)": 0.26, "rev-vdW-DF2": 0.23, "RPBE": 0.5}], "agreement": {"margin": 0.03, "all methods but RPBE": {"on_each_member's_sign": {"agree": 2, "disagree": 0}, "on_each_pair's_order": {"agree": 1, "disagree": 0}}, "all methods": {"on_each_member's_sign": {"agree": 1, "disagree": 1}, "on_each_pair's_order": {"agree": 1, "disagree": 0}}, "HSE06-D3(BJ) against r²SCAN+rVV10": {"on_each_member's_sign": {"agree": 2, "disagree": 0}, "on_each_pair's_order": {"agree": 1, "disagree": 0}, "mean_difference": -0.02, "mean_absolute_difference_as_percent_of_the_mean_size": 35.2, "mean_absolute_difference_in_changes_between_members_as_percent_of_their_mean_size": 35.2}, "rev-vdW-DF2 against r²SCAN+rVV10": {"on_each_member's_sign": {"agree": 2, "disagree": 0}, "on_each_pair's_order": {"agree": 1, "disagree": 0}, "mean_difference": 0.21, "mean_absolute_difference_as_percent_of_the_mean_size": 46.2, "mean_absolute_difference_in_changes_between_members_as_percent_of_their_mean_size": 22.0}, "RPBE against r²SCAN+rVV10": {"on_each_member's_sign": {"agree": 1, "disagree": 1}, "on_each_pair's_order": {"agree": 1, "disagree": 0}, "mean_difference": 0.665, "mean_absolute_difference_as_percent_of_the_mean_size": 146.2, "mean_absolute_difference_in_changes_between_members_as_percent_of_their_mean_size": 62.6}}}]}